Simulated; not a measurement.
{"formula": "Tl2ReO2F4", "space_group": "C2/m", "property": "relaxed structure and formation energy", "method": {"name": "r²SCAN+rVV10", "program": "our DFT code", "known_error": "On layered crystals in our tests, it missed measured formation enthalpies by 0.08 eV per atom and volumes by 1.9% on average; but in 131 F-rich crystals, r²SCAN+rVV10, mostly without a U, made every volume smaller than the measured one, by 6% on average. Its competing phases and elements may have used any of our builds. Put on one zero, their energies agreed within 0.13 meV per atom in nine of ten, but about one magnetic run in fifty ended in another state."}, "notes": ["A learned potential took the relaxation's first steps, and DFT finished it. No distortion of lower symmetry was looked for, except any that an order of spins or orbitals brings, so the crystal may be unstable against one.", "The values with spin–orbit coupling rest on a further run, with no atom moved and the spins started along c. All the others leave it out. In our tests on six compounds, our DFT code and VASP differed by 0.01 eV per atom on average in the coupling's effect on the formation energy.", "The hull is built from a list of measured and predicted phases of these elements, in the same method. Most of those were relaxed by a learned potential and then loosely by DFT, which in a few left the potential's cell as it was.", "In our tests the cohesive energies of 22 transition metals missed by 0.4 eV per atom on average, and a compound carries its elements' errors in proportion.", "Without spin–orbit coupling, which lowers free atoms of Tl, Pb, Bi and Po, the cohesive energy is too high.", "The formation energy is relative to hcp Tl, hcp Re, O₂ molecules and F₂ molecules.", "Our list of phases has no other structure of this formula, so none was compared.", "Its gap is called direct or indirect in the zone of the magnetic cell, which is twice as large as the crystal's primitive cell and folds its bands.", "Without a U, the gap in r²SCAN+rVV10 of a compound with moments on an open d shell can be several times too narrow.", "With spin–orbit coupling a gap in r²SCAN+rVV10 is usually too narrow, so it needn't be nearer the real one than the gap without.", "The magnetic orders were compared without spin–orbit coupling, which is strong on Re, and can change which is lowest.", "r²SCAN+rVV10 can choose the wrong magnetic order, or give one to a crystal that really has none."], "structure": {"cell": {"a": 10.273, "b": 5.914, "c": 4.706, "beta": 92.17}, "sites": [["Tl", "4i", 0.3264, 0, 0.689], ["Re", "2a", 0, 0, 0], ["O", "4i", 0.145, 0, 0.217], ["F", "8j", 0.0736, 0.2398, 0.7721]], "relaxed_in": "r²SCAN+rVV10", "before_relaxation": {"source": "a calculated one, made by putting other elements into a structure from the Materials Project or the Crystallography Open Database and relaxing it with the learned potential PET-OMat", "space_group": "C2/m", "cell": {"a": 10.454, "b": 6.118, "c": 5.041, "beta": 94.63}, "sites": [["Tl", "4i", 0.3273, 0, 0.6648], ["Re", "2a", 0, 0, 0], ["O", "4i", 0.1367, 0, 0.2399], ["F", "8j", 0.0821, 0.2325, 0.7989]]}}, "values": {"formation_energy_eV_per_atom": -2.006, "energy_above_hull_meV_per_atom": 28, "cohesive_energy_eV_per_atom": 4.44, "band_gap_eV": 1.83, "gap_is_direct": false, "least_direct_gap_eV": 1.89, "density_g_per_cm3": 8.17, "volume_Å3_per_atom": 15.87, "magnetic_order": "antiferromagnetic", "kind_of_order_is_decided_in_this_method": true, "net_moment_μB_per_formula_unit": 0.0, "formation_energy_with_spin_orbit_eV_per_atom": -1.954, "band_gap_with_spin_orbit_eV": 1.71, "dimensions_of_bonding": 3, "is_polar": false, "nearest_neighbours_Å": {"Re–O": 1.77, "Re–F": 1.95, "Tl–O": 2.84}, "neighbours": {"Tl": "4 O (1 at 2.84, 2 at 3.00 and 1 at 3.16 Å) and 8 F at 2.88 to 3.11 Å [TlO₄F₈ anticuboctahedron]", "Re": "2 O at 1.77 Å and 4 F at 1.95 Å [ReO₂F₄ octahedron, angles 87 to 93°]", "O": "1 Re at 1.77 Å and 4 Tl (1 at 2.84, 2 at 3.00 and 1 at 3.16 Å)", "F": "1 Re at 1.95 Å and 1 Tl at 2.88 Å (Re–F–Tl 164°)"}, "shortest_distances_of_other_pairs_Å": {"Tl–Re": 3.71, "Tl–Tl": 3.76}, "lowest_mixture_of_other_formulas": [{"formula": "Tl2ReF6", "space_group": "P-3m1", "share_of_atoms": 0.333, "formation_energy_eV_per_atom": -2.253, "structure_is_from": "OQMD"}, {"formula": "TlRe2O4F7", "space_group": "P2/c", "share_of_atoms": 0.259, "formation_energy_eV_per_atom": -2.182, "structure_is_by_analogy": true}, {"formula": "TlReO4", "space_group": "P2_1/c", "share_of_atoms": 0.222, "formation_energy_eV_per_atom": -1.656, "structure_is_from": "the Materials Project"}, {"formula": "TlF", "space_group": "Pbcm", "share_of_atoms": 0.185, "formation_energy_eV_per_atom": -1.889, "structure_is_from": "the Materials Project"}], "energy_above_that_mixture_meV_per_atom": 28}, "notes_on_the_results": {"notes": ["The lowest orders that were compared lie within 1 meV per magnetic atom of each other, so in this method the crystal would order only below about 10 K, if at all, unless other pairs of spins couple more strongly.", "Through its 4 O and 8 F, Tl shares faces with 8 Tl and 3 Re, and corners with 6 Tl and 3 Re. Through its 2 O and 4 F, Re shares faces with 6 Tl, and corners with 6 Tl.", "The crystal's strongest bonds, judged by their lengths, formed layers before its relaxation, and now form a three-dimensional network. A bond that joins them, Tl–O, has shortened from 3.65 to 3.16 Å."]}, "run_times": {"relaxation_and_ground_state": ["Our DFT code, r²SCAN+rVV10 single point, 9 runs: from 7 s (9 atoms, 48 k-points, light settings) to 15 s (9 atoms, 120 k-points, spin-polarised, light settings) on 4 vCPUs (Intel Xeon), summing to 1.7 min.", "Our DFT code, r²SCAN+rVV10 single point, 8 runs (spin-polarised, light settings): from 4 s (18 atoms, 60 k-points) to 12 s (18 atoms, 72 k-points) on 16 vCPUs, summing to 59 s.", "Our DFT code, r²SCAN+rVV10 relaxation, 5 runs (spin-polarised): from 9 s (18 atoms, 32 k-points, 2 steps) to 47 s (18 atoms, 32 k-points, 10 steps) on 16 vCPUs (Intel Xeon), summing to 2.0 min.", "Our DFT code, r²SCAN+rVV10 single point with band energies, 3 runs (18 atoms, spin-polarised): from 11 s (24 k-points, bands at 14 k-points) to 45 s (128 k-points, bands at 140 k-points) on 16 vCPUs (Intel Xeon), summing to 76 s.", "Our DFT code, r²SCAN+rVV10+SOC single point with band energies, 2 runs (18 atoms, 24 k-points): 35 s (bands at 14 k-points) and 45 s (with a search for the band edges over many further k-points) on 16 vCPUs (Intel Xeon).", "Together these used 96 vCPU-minutes."]}}